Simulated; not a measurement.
{"formula": "Sc4Ru2PdSn", "space_group": "R-3m", "property": "plasma frequency and Fermi velocity", "method": {"name": "r²SCAN", "program": "The DFT code and BoltzTraP2 26.3.1", "known_error": "In our tests on 28 metals, its plasma frequencies missed the measured ones by 13% in the median and were mostly too high, most of all in the magnets Fe and FeSn, at 1.7 and 2.6 times the measured."}, "notes": ["BoltzTraP2 interpolated the bands from 1030 irreducible k-points. The sums over the Fermi surface are at 300 K, without spin–orbit coupling. The plasma frequency is Drude's, unscreened. All electrons are taken to have one mean free path λ, which isn't calculated. Correlations that make electrons heavier are left out."], "values": {"plasma_frequency_eV": 3.86, "rms_fermi_velocity_1e5_m_per_s": 4.43, "resistivity_times_mean_free_path_1e-16_ohm_m2": 16.0, "lowest_plasma_frequency_eV": 3.72, "highest_plasma_frequency_eV": 3.93, "resistivity_times_mean_free_path_along_best_axis_1e-16_ohm_m2": 15.6, "resistivity_times_mean_free_path_along_worst_axis_1e-16_ohm_m2": 16.8}, "structure": {"cell": {"a": 4.66, "c": 22.977}, "sites": [["Sc", "6c", 0, 0, 0.1191], ["Sc", "6c", 0, 0, 0.3707], ["Ru", "6c", 0, 0, 0.249], ["Pd", "3a", 0, 0, 0], ["Sn", "3b", 0, 0, 0.5]], "relaxed_in": "r²SCAN", "starting_structure": "a calculated one from the Alexandria database"}, "ground_state": {"method": "r²SCAN", "program": "dft", "energy_above_hull_meV_per_atom": 86, "magnetic_order": "none"}, "notes_on_the_results": {"notes": ["The plasma frequency is 3.93 eV in the ab plane and 3.72 along c, with a root mean square of 3.86. On their own k-mesh, these sums have 0.52 states per eV and atom at the Fermi level.", "The resistivity times λ is 15.6 × 10⁻¹⁶ Ω m² in the ab plane and 16.8 along c, with a harmonic mean of 16.0."]}, "run_times": {"this_property": ["r²SCAN single point with band energies, 2 runs (8 atoms, 338 k-points): 10 s (bands at 58 k-points) and 13 s (bands at 144 k-points) on 4 vCPUs (AMD EPYC).", "r²SCAN single point with band energies, 5 runs (8 atoms, 338 k-points): from 11 s (bands at 396 k-points) to 19 s (bands at 1,030 k-points) on 16 vCPUs (AMD EPYC), summing to 71 s.", "BoltzTraP2, band interpolation and Boltzmann transport, 4 runs (8 atoms, 4 bands): from 5 s (58 irreducible k-points) to 7 s (1,030 irreducible k-points) on 4 vCPUs (Intel Xeon), summing to 23 s.", "Together these used 22 vCPU-minutes."]}}